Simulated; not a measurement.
{"formula": "Th2Hg", "space_group": "I4/mcm", "property": "relaxed structure and formation energy", "method": {"name": "r²SCAN", "program": "our DFT code", "known_error": "On alloys and other crystals with few anions or none in our tests, it missed measured formation enthalpies by 0.05 eV per atom and volumes by 1.5% on average. Its competing phases and elements may have used one too. Put on one zero, their energies agreed within 0.13 meV per atom in nine of ten, but about one magnetic run in fifty ended in another state."}, "notes": ["A learned potential took the relaxation's first steps, and DFT finished it. No distortion of lower symmetry was looked for, except any that an order of spins or orbitals brings, so the crystal may be unstable against one.", "The values with spin–orbit coupling rest on a further run, with no atom moved. All the others leave it out. In our tests on ThN and ThTe, the coupling raised the formation energy by 0.01 eV per atom in our DFT code, but by 0.06 and 0.03 in VASP.", "The hull is built from a list of measured and predicted phases of these elements, in the same method. Most of those were relaxed by a learned potential and then loosely by DFT, which in a few left the potential's cell as it was.", "In our tests the cohesive energies of Th to Cm missed by up to 1 eV per atom.", "The states at the Fermi level are averaged over about 0.1 eV.", "The formation energy is relative to fcc Th and solid Hg.", "Thorium has no stable isotope, so this crystal is radioactive."], "structure": {"cell": {"a": 7.778, "c": 5.876}, "sites": [["Th", "8h", 0.1538, 0.6538, 0], ["Hg", "4a", 0, 0, 0.25]], "relaxed_in": "r²SCAN", "before_relaxation": {"source": "a measured one from the Crystallography Open Database", "space_group": "I4/mcm", "cell": {"a": 7.696, "c": 5.902}, "sites": [["Th", "8h", 0.158, 0.658, 0], ["Hg", "4a", 0, 0, 0.25]]}}, "values": {"formation_energy_eV_per_atom": -0.205, "energy_above_hull_meV_per_atom": 0, "cohesive_energy_eV_per_atom": 4.32, "band_gap_eV": 0.0, "states_at_fermi_level_per_eV_per_atom": 1.05, "unenhanced_sommerfeld_coefficient_mJ_per_K2_per_mol_of_atoms": 2.48, "density_g_per_cm3": 12.42, "volume_Å3_per_atom": 29.62, "magnetic_order": "none", "formation_energy_with_spin_orbit_eV_per_atom": -0.261, "band_gap_with_spin_orbit_eV": 0.0, "states_at_fermi_level_with_spin_orbit_per_eV_per_atom": 1.0, "dimensions_of_bonding": 3, "is_polar": false, "nearest_neighbours_Å": {"Hg–Hg": 2.94, "Th–Hg": 3.29}, "neighbours": {"Th": "4 Hg at 3.29 Å and 7 Th (1 at 3.38, 2 at 3.62 and 4 at 3.79 Å)", "Hg": "2 Hg at 2.94 Å (180° apart) and 8 Th at 3.29 Å"}, "lowest_mixture_of_other_formulas": [{"formula": "ThHg", "space_group": "P4/mmm", "share_of_atoms": 0.667, "formation_energy_eV_per_atom": -0.283, "structure_is_by_analogy": true}, {"formula": "Th", "share_of_atoms": 0.333}], "energy_above_that_mixture_meV_per_atom": -16}, "measured": ["Measured at an unlisted temperature: a = 7.696 Å and c = 5.902 Å (Journal of the Less-Common Metals 125, 5, 1986; COD 1522655). The relaxed volume is 1.7% larger. In the measured cell, the relaxed fractional coordinates put every atom within 0.05 Å of its measured place.", "Measured: volume 29.13 Å³/atom (diffraction)."], "notes_on_the_results": {"notes": ["Learned potentials relaxed some other structures of this formula and put them higher, and DFT didn't calculate them. The nearest is in space group I4/mmm, and is estimated to lie about 75 meV per atom higher.", "The relaxed crystal is itself among the listed phases, one from the Materials Project, and the Materials Project or the COD lists a sample in its space group.", "No lower state came from starting with parallel or opposed spins. The first, coarse run had moments, which died in the relaxation."]}, "run_times": {"relaxation_and_ground_state": ["Our DFT code, r²SCAN single point, 11 runs: from 9 s (6 atoms, 45 k-points, spin-polarised) to 30 s (12 atoms, 96 k-points, spin-polarised, light settings) on 4 vCPUs (AMD EPYC), summing to 3.4 min.", "Our DFT code, r²SCAN relaxation, 3 runs (6 atoms): from 13 s (500 k-points, 5 steps) to 20 s (256 k-points, spin-polarised, 6 steps) on 16 vCPUs (AMD EPYC), summing to 49 s.", "Our DFT code, r²SCAN single point with band energies (6 atoms, 256 k-points, bands at 146 k-points): 23 s on 4 vCPUs (AMD EPYC).", "Our DFT code, r²SCAN single point with density of states (6 atoms, 5×5×5 k-mesh, 10×10×10 k-mesh for the density of states): 14 s on 4 vCPUs (AMD EPYC).", "Our DFT code, r²SCAN+SOC single point with density of states (6 atoms, 5×5×5 k-mesh, 10×10×10 k-mesh for the density of states): 17 s on 16 vCPUs (AMD EPYC).", "Together these used 34 vCPU-minutes."]}}